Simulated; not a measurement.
{"formula": "Y4BiSe3", "space_group": "Cmmm", "property": "orbital make-up of the electronic states", "method": {"name": "r²SCAN+rVV10, with Löwdin's projections of the states", "program": "our DFT code", "known_error": "In our tests on 61 crystals, our DFT code and VASP agreed within 0.05 eV on a centre and 1 point on a share nine times in ten, but another choice of orbitals often changes a share by 10 to 60% of itself, and typically moves a centre by 0.1 eV, or by 0.3 for an early metal's d and 0.7 for a metal's p."}, "notes": ["Our DFT code projects the states on free atoms' orbitals, made orthogonal by Löwdin's method, and our own script averages over energy, so counts and shares are approximate.", "A shell's centre is the mean energy of the middle 80% of its filled states, over all its element's atoms, and its marks are the means around their 10% and 90% points. Its count includes its share of the bonds, so a formally empty shell has one too.", "Energies are from the Fermi level, and states are counted down to −17 eV. A shell may have gaps between its marks, so its centre is a mean and needn't be a level. Weight in a distant band can pull a mark far out, and the centre too.", "Densities of states are of both spins, and are converged to about 5%, except beside narrow peaks and in dips. Those at the Fermi level are averaged over about 0.1 eV, so beside a steep edge they take in its tail.", "The rest of the states lies in shells that aren't named, such as most elements' outer s, or in no orbital, as between the atoms. Most metals' empty p shells aren't projected on, so their neighbours' counts and shares take in part of that weight.", "The d shell of Y is wide enough to take in part of the neighbours' states, so its weight in the filled states and at the Fermi level can be too high.", "These states are calculated without spin–orbit coupling, which would split Bi 6p and Se 4p."], "structure": {"cell": {"a": 8.353, "b": 11.767, "c": 4.149}, "sites": [["Y", "4g", 0.2307, 0, 0], ["Y", "4j", 0, 0.2409, 0.5], ["Bi", "2c", 0.5, 0, 0.5], ["Se", "2d", 0, 0, 0.5], ["Se", "4e", 0.25, 0.25, 0]], "relaxed_in": "r²SCAN+rVV10", "starting_structure": "a calculated one from the Alexandria database"}, "values": {"filled_shells": {"Y 4d": {"electrons_per_atom": 2.1, "centre_eV": null, "lower_mark_eV": null, "upper_mark_eV": -0.4}, "Bi 6s": {"electrons_per_atom": 1.5, "centre_eV": -11.61, "lower_mark_eV": -11.8, "upper_mark_eV": -11.0}, "Bi 6p": {"electrons_per_atom": 3.9, "centre_eV": -2.9, "lower_mark_eV": -4.7, "upper_mark_eV": -1.8}, "Se 4p": {"electrons_per_atom": 4.6, "centre_eV": -5.19, "lower_mark_eV": -6.2, "upper_mark_eV": -4.1}}, "states_at_the_fermi_level_per_eV_per_atom": 0.41, "mean_states_per_eV_per_atom_in_ranges_from_the_fermi_level": {"−1.5 to 0 eV": 0.25, "−0.3 to 0 eV": 0.33, "0 to 0.3 eV": 0.44, "0 to 1.5 eV": 0.63}, "shares_at_the_fermi_level_percent": {"Y 4d": 83, "Se 4p": 5, "Bi 6p": 4, "the rest": 8}, "states_at_the_fermi_level_per_eV_per_atom_of_its_element": {"Y 4d": 0.67, "Bi 6s": 0.002, "Bi 6p": 0.14, "Se 4p": 0.055}}, "ground_state": {"method": "r²SCAN+rVV10", "program": "our DFT code", "energy_above_hull_meV_per_atom": 24, "magnetic_order": "none"}, "notes_on_the_results": {"notes": ["Part of Y 4d lies far down, among the s bands, which pull its lower mark down to −10.1 eV, and can pull its centre too, which comes out at −3.56 eV, so neither is given as a value.", "Within 1.5 eV of the Fermi level the density of states, per eV and atom and averaged over about 0.1 eV, is highest (0.95) at the upper end of that range. Within 1.5 eV of the Fermi level it is lowest (0.078) at −1.40 eV."]}, "run_times": {"this_property": ["Our DFT code, r²SCAN+rVV10 single point with density of states (8 atoms, 225 k-points, 1,600-point k-mesh for the density of states): 27 s on 16 vCPUs (AMD EPYC)."]}}